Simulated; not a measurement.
{"formula": "C7H8BrNO2S", "space_group": "P2_1/c", "property": "orbital make-up of the electronic states", "method": {"name": "r²SCAN+rVV10, with Löwdin's projections of the states", "program": "our DFT code", "known_error": "In our tests on 61 crystals, our DFT code and VASP agreed within 0.05 eV on a centre and 1 point on a share nine times in ten, but another choice of orbitals often changes a share by 10 to 60% of itself, and typically moves a centre by 0.1 eV, or by 0.3 for an early metal's d and 0.7 for a metal's p."}, "notes": ["Our DFT code projects the states on free atoms' orbitals, made orthogonal by Löwdin's method, and our own script averages over energy, so counts and shares are approximate.", "A shell's centre is the mean energy of the middle 80% of its filled states, over all its element's atoms, and its marks are the means around their 10% and 90% points. Its count includes its share of the bonds, so a formally empty shell has one too.", "Energies are from the valence-band top, and states are counted down to −12 eV. A shell may have gaps between its marks, so its centre is a mean and needn't be a level. Weight in a distant band can pull a mark far out, and the centre too.", "The shares of the highest filled and the lowest empty state are means over any states that are degenerate with them. Those within 0.3 eV can differ, since a flatter band nearby can outweigh that state.", "The rest of the states lies in shells that aren't named, such as most elements' outer s, or in no orbital, as between the atoms.", "These states are calculated without spin–orbit coupling, which would split Br 4p.", "The remaining notes are on the crystal's structure and ground state.", "In a crystal of molecules, the gap in r²SCAN+rVV10 was typically 35 to 45% narrower than by G₀W₀ in our tests."], "caution": "Some of these results are doubtful; see the notes after them.", "structure": {"cell": {"a": 9.626, "b": 5.623, "c": 15.992, "beta": 96.8}, "sites": [["C", "4e", 0.0077, 0.2436, 0.3976], ["C", "4e", 0.3228, 0.2468, 0.8341], ["C", "4e", 0.3336, 0.0289, 0.2983], ["C", "4e", 0.4281, 0.1642, 0.8945], ["C", "4e", 0.4437, 0.0227, 0.6206], ["C", "4e", 0.4519, 0.6092, 0.8199], ["C", "4e", 0.4548, 0.6964, 0.0821], ["H", "4e", 0.049, 0.6638, 0.1584], ["H", "4e", 0.0634, 0.6995, 0.558], ["H", "4e", 0.0856, 0.12, 0.4277], ["H", "4e", 0.1536, 0.1646, 0.7496], ["H", "4e", 0.2504, 0.536, 0.7523], ["H", "4e", 0.3718, 0.7402, 0.5358], ["H", "4e", 0.4192, -0.0099, 0.922], ["H", "4e", 0.4618, 0.7809, 0.7906], ["O", "4e", 0.0032, 0.1394, 0.1884], ["O", "4e", 0.1713, 0.6074, 0.4383], ["N", "4e", 0.208, 0.0989, 0.8033], ["S", "4e", 0.0952, 0.0023, 0.8656], ["Br", "4e", 0.2805, 0.208, 0.5901]], "relaxed_in": "r²SCAN+rVV10", "starting_structure": "a measured one from the Crystallography Open Database"}, "values": {"filled_shells": {"C 2p": {"electrons_per_atom": 2.9, "centre_eV": -4.86, "lower_mark_eV": -9.2, "upper_mark_eV": -1.0}, "H 1s": {"electrons_per_atom": 0.6, "centre_eV": -6.03, "lower_mark_eV": -9.8, "upper_mark_eV": -3.3}, "O 2p": {"electrons_per_atom": 4.8, "centre_eV": -3.8, "lower_mark_eV": -7.4, "upper_mark_eV": -2.3}, "N 2p": {"electrons_per_atom": 3.9, "centre_eV": -5.41, "lower_mark_eV": -10.4, "upper_mark_eV": -1.2}, "S 3p": {"electrons_per_atom": 1.4, "centre_eV": -7.34, "lower_mark_eV": -9.4, "upper_mark_eV": -4.9}, "Br 4p": {"electrons_per_atom": 5.0, "centre_eV": -2.31, "lower_mark_eV": -5.4, "upper_mark_eV": -0.8}}, "shares_within_0.3_eV_of_the_valence_band_top_percent": {"C 2p": 58, "Br 4p": 23, "N 2p": 14, "O 2p": 1, "S 3p": 1, "H 1s": 1, "the rest": 3}, "shares_within_0.3_eV_of_the_conduction_band_bottom_percent": {"C 2p": 85, "Br 4p": 2, "H 1s": 2, "S 3p": 1, "N 2p": 1, "O 2p": 1, "the rest": 9}, "shares_of_the_highest_filled_state_percent": {"C 2p": 57, "Br 4p": 25, "N 2p": 13, "S 3p": 1, "O 2p": 1, "H 1s": 1, "the rest": 2}, "shares_of_the_lowest_empty_state_percent": {"C 2p": 91, "the rest": 8}}, "ground_state": {"method": "r²SCAN+rVV10", "program": "our DFT code", "energy_above_hull_meV_per_atom": 279, "magnetic_order": "none"}, "notes_on_the_results": {"notes": ["What a shell has below the lowest energy that is counted, as in the 2s bands of N, O and F, is left out, so its count can be short. That limit may run through a band here, so the marks and centres of N 2p may depend on it.", "The remaining notes are on the crystal's structure and ground state.", "Its volume ends 6% smaller than in the measured structure from which it began. The calculation leaves out thermal and zero-point expansion."]}, "run_times": {"this_property": ["Our DFT code, r²SCAN+rVV10 single point with density of states (80 atoms, 45 k-points, 240-point k-mesh for the density of states): 4.1 min on 16 vCPUs (Intel Xeon)."]}}